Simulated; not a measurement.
{"material": "amorphous SiO₂/largely crystalline HfO₂ with an oxide layer of Tm, at 3.6×10¹⁴ cations/cm²", "family": "thinner and thicker dipole layers between amorphous silica and largely crystalline hafnia", "design": {"dopant": "Tm", "codopant": null, "share": 50, "cations": 4}, "added_cations_1e14_per_cm2": {"Tm": 3.63}, "method": "Learned potentials made this structure. NEP89 quenched the two films, and PET-MAD relaxed them, and then, with every mass set to 25 u, melted the middle of the stack at 5000 K, held it at 3200 K for 4.5 ps, cooled it to 1400 K in 9 ps and then to 100 K, and relaxed it. r²SCAN in our DFT code at 500 eV (PAW, Γ point, dipole correction) then relaxed it for up to 12 steps, towards 0.12 eV/Å. Atoms tagged 0 stayed where the potentials put them, and those tagged 2 moved as one body. The undoped stacks' and crystalline oxides' values were calculated beforehand in our DFT code, with the same PAW files. A threshold shift is the vacuum step of a blank, which is the same stack with a layer of HfO₂, less this stack's. The learned potential is poor for open 4f shells, so it melted Lu in place of Tm, and only the DFT relaxation tells the two apart. There Tm is trivalent, with its 4f electrons held in the core, so their levels are left out of the gap. The blank's layer has as many cations as this one. What HSE06 adds to the blank is taken from a blank with eight. No cell was tested for whether bonds still join the silica to the hafnia.", "check_against_measurements": "At this dose the method failed its check. With La, Al and Y, mean shifts from the blank were 0.165 V off, where predicting no shift gives 0.166, though the three came out in the measured order. From the stack with no layer, which wasn't the check's zero, they were 0.05 V off. The measured values were interpolated or scaled from other doses, and the other elements and quantities are unchecked at this one. No measured shift was compared for Tm.", "limits": "There is no silicon channel, gate metal or fixed charge, and the layer was put at the interface by hand. The potentials have no explicit long-range electrostatics. PET-MAD's energies favour large dipoles more than r²SCAN's do, so it probably exaggerates differences between layers. The slab's free faces can set its gap. The melt's height is fixed by an assumed volume for each oxide, which the added thickness mostly repeats.", "note": "This is one small glass. Its step scatters from glass to glass by 0.6 to 1.2 V, depending on the layer, so only the mean of many is a prediction. A state's shares are as our DFT code divides it among the atoms, and another division would give other shares.", "caution": "Some of these results are doubtful; see the notes after them.", "zero_of_the_shifts": "The blank only adds HfO₂ to HfO₂, which should shift nothing, yet its vacuum step lies 0.21 ± 0.05 V from that of the stack with no layer, for an unknown cause. So the zero of these shifts is unsure by about that much, and those from the blank were mostly more negative than the measured ones. This layer's mean shift is negative from the blank and positive from the stack with no layer, so the calculation doesn't show which way it moves a threshold.", "threshold_shift_of_all_cells_V": {"mean": -0.012, "standard_error": 0.068, "cells": 128, "mean_from_the_stack_with_no_layer": 0.201}, "r2SCAN": {"vacuum_step_hafnia_less_silica_eV": -0.89, "slab_gap_eV": 4.068, "highest_filled_state_shares": {"O": 0.96, "Si": 0.0, "Hf": 0.04, "Tm": 0.0}, "lowest_empty_state_shares": {"O": 0.52, "Si": 0.01, "Hf": 0.36, "Tm": 0.11}, "threshold_shift_V": -0.438, "largest_force_left_eV_per_angstrom": 0.117, "dopants": {"Tm": {"effective_coordination_number": 4.9, "oxygen_bond_angstrom": 2.197, "share_of_its_oxygens_on_Si": 0.24, "share_of_its_oxygens_on_Hf": 0.71}}, "Si_O_Si_bridges": 44, "oxygens_on_one_Si": 8, "O_O_bonds": 0}, "structure_from_the_learned_potentials": {"cell_angstrom": [10.5, 10.5, 28.0], "elements": "O Si O O Si O O O Si O O O Si Si O O Si O O Si Si Si O O O O O O O Si Si O O Si O Si Si O Si O O O O O O O Si O O Si O Si O Si O Si O O O Si O O O Si O O Si Si O O O O O O Hf O O Hf O Hf O Hf O O Hf O O O O O O Hf O O Hf Hf O O Hf O Hf O O O O O O Hf Hf Hf O Hf O Hf Hf O Hf O O O O Hf O O O Hf Hf O O Hf O O O Hf O O Hf O O O Hf O O O O O Tm Tm O Tm O Tm O O", "tags": "1110100111100111100000000110110111001101000010001111101001101001000010112221222212112121221121211111221121111122211211221122122112221211122212211111111111", "positions_angstrom": [[10.452, 7.541, 12.149], [9.565, 8.887, 12.246], [5.943, 6.141, 9.289], [5.727, 4.44, 7.46], [2.922, 8.45, 10.789], [9.86, 3.636, 6.061], [4.069, 10.345, 7.799], [7.608, 7.648, 10.451], [1.038, 2.33, 13.486], [6.768, 3.723, 9.702], [5.82, 7.282, 12.409], [3.89, 1.062, 5.457], [5.192, 7.603, 6.245], [6.029, 0.804, 11.265], [1.101, 5.726, 10.735], [3.223, 5.779, 9.286], [1.718, 6.396, 9.375], [2.062, 2.992, 5.809], [9.553, 6.292, 6.219], [6.739, 4.906, 8.618], [4.602, 10.347, 6.254], [10.162, 10.208, 6.687], [0.714, 2.523, 7.997], [4.682, 3.587, 5.372], [3.867, 2.398, 7.715], [8.051, 8.577, 12.882], [2.074, 1.639, 12.462], [0.279, 1.008, 5.889], [9.015, 2.398, 9.42], [8.497, 8.635, 9.525], [3.622, 2.554, 6.096], [1.792, 8.003, 9.708], [5.154, 1.014, 12.597], [6.852, 8.261, 11.744], [6.201, 0.14, 6.422], [4.479, 6.776, 9.088], [1.258, 6.605, 12.119], [0.599, 1.2, 10.391], [4.22, 1.172, 8.741], [3.046, 1.448, 9.837], [7.399, 4.626, 5.484], [4.439, 8.884, 5.547], [8.222, 4.952, 7.932], [5.248, 6.187, 5.45], [5.499, 1.098, 9.72], [1.017, 6.368, 7.926], [5.783, 4.693, 5.868], [9.318, 7.638, 8.554], [9.388, 5.4, 13.833], [9.097, 4.064, 12.969], [2.594, 9.922, 11.296], [2.074, 0.936, 10.989], [10.302, 9.818, 13.31], [8.778, 4.847, 6.385], [6.372, 9.722, 11.279], [7.301, 9.563, 6.924], [8.658, 9.953, 6.145], [10.446, 3.194, 12.709], [2.713, 7.424, 12.059], [10.303, 7.266, 7.31], [7.369, 1.736, 11.345], [10.142, 0.188, 8.241], [4.367, 7.405, 7.615], [7.951, 2.983, 10.501], [7.586, 9.566, 8.527], [0.325, 8.695, 6.656], [10.347, 1.604, 9.008], [0.586, 2.57, 6.381], [8.539, 4.168, 11.45], [6.732, 8.081, 6.522], [9.359, 9.424, 10.698], [4.338, 8.059, 10.114], [8.709, 9.39, 20.613], [5.21, 6.668, 20.812], [1.71, 8.142, 22.198], [5.13, 4.243, 16.87], [3.452, 1.746, 22.622], [10.456, 0.305, 21.092], [5.203, 4.138, 20.616], [10.456, 5.554, 21.099], [8.728, 10.254, 16.124], [5.212, 8.141, 22.203], [3.18, 5.93, 15.629], [0.27, 1.402, 14.602], [6.958, 0.304, 21.099], [6.988, 2.707, 18.433], [6.956, 1.743, 22.627], [6.892, 0.124, 18.871], [10.46, 9.437, 22.565], [1.708, 6.667, 20.81], [1.272, 8.256, 15.74], [7.442, 1.05, 17.095], [1.706, 1.418, 20.806], [6.104, 10.01, 16.408], [8.704, 2.89, 22.203], [0.353, 2.648, 16.317], [3.898, 1.858, 18.78], [10.294, 5.442, 18.994], [6.742, 3.858, 15.222], [0.094, 2.958, 18.427], [1.704, 2.89, 22.199], [6.963, 9.437, 22.575], [7.983, 3.3, 13.848], [4.987, 4.327, 14.228], [3.459, 6.998, 22.622], [4.673, 7.337, 17.899], [3.444, 4.914, 18.971], [5.065, 3.435, 18.741], [2.902, 1.03, 17.291], [3.466, 3.992, 15.496], [10.456, 1.743, 22.623], [3.458, 5.554, 21.097], [8.709, 6.668, 20.811], [5.634, 9.155, 18.289], [1.466, 4.456, 18.533], [8.706, 1.421, 20.81], [0.188, 6.292, 15.063], [6.348, 1.956, 15.646], [3.462, 9.44, 22.573], [10.461, 6.995, 22.626], [2.303, 3.153, 17.111], [10.495, 9.8, 15.309], [5.215, 9.388, 20.617], [5.208, 1.417, 20.813], [6.91, 5.237, 19.012], [8.711, 8.141, 22.2], [6.957, 5.553, 21.1], [0.407, 4.833, 16.449], [6.239, 6.57, 15.334], [3.457, 0.304, 21.096], [6.947, 4.186, 22.576], [1.714, 9.389, 20.612], [0.988, 0.647, 16.852], [5.204, 2.892, 22.201], [7.168, 7.934, 17.589], [3.655, 1.565, 15.576], [6.226, 6.181, 17.363], [8.698, 4.14, 20.619], [6.961, 6.994, 22.627], [1.704, 4.139, 20.616], [8.662, 4.008, 18.357], [10.449, 4.186, 22.573], [3.453, 4.189, 22.574], [8.887, 2.519, 16.711], [4.303, 8.695, 14.711], [1.453, 5.919, 13.544], [3.24, 7.987, 16.385], [7.461, 8.415, 15.476], [9.433, 7.854, 15.258], [4.992, 0.349, 14.57], [1.779, 3.321, 14.553], [4.589, 6.671, 13.888], [7.829, 4.886, 16.666], [3.711, 9.752, 17.693]]}, "structure_after_r2SCAN": {"cell_angstrom": [10.5, 10.5, 28.0], "elements": "O Si O O Si O O O Si O O O Si Si O O Si O O Si Si Si O O O O O O O Si Si O O Si O Si Si O Si O O O O O O O Si O O Si O Si O Si O Si O O O Si O O O Si O O Si Si O O O O O O Hf O O Hf O Hf O Hf O O Hf O O O O O O Hf O O Hf Hf O O Hf O Hf O O O O O O Hf Hf Hf O Hf O Hf Hf O Hf O O O O Hf O O O Hf Hf O O Hf O O O Hf O O Hf O O O Hf O O O O O Tm Tm O Tm O Tm O O", "tags": "1110100111100111100000000110110111001101000010001111101001101001000010112221222212112121221121211111221121111122211211221122122112221211122212211111111111", "positions_angstrom": [[10.405, 7.425, 12.073], [9.572, 8.802, 12.207], [5.939, 6.135, 9.294], [5.727, 4.44, 7.46], [2.896, 8.421, 10.78], [9.86, 3.636, 6.061], [4.069, 10.345, 7.799], [7.567, 7.648, 10.431], [0.907, 2.232, 13.433], [6.741, 3.696, 9.666], [5.775, 7.357, 12.448], [3.89, 1.062, 5.457], [5.192, 7.603, 6.245], [6.015, 0.827, 11.234], [1.114, 5.645, 10.692], [3.236, 5.764, 9.271], [1.724, 6.359, 9.359], [2.062, 2.992, 5.809], [9.553, 6.292, 6.219], [6.739, 4.906, 8.618], [4.602, 10.347, 6.254], [10.162, 10.208, 6.687], [0.714, 2.523, 7.997], [4.682, 3.587, 5.372], [3.867, 2.398, 7.715], [8.052, 8.536, 12.852], [2.018, 1.581, 12.464], [0.279, 1.008, 5.889], [9.002, 2.379, 9.4], [8.484, 8.623, 9.517], [3.622, 2.554, 6.096], [1.778, 7.962, 9.701], [5.063, 1.027, 12.505], [6.829, 8.274, 11.727], [6.201, 0.14, 6.422], [4.479, 6.776, 9.088], [1.23, 6.52, 12.076], [0.606, 1.184, 10.372], [4.22, 1.172, 8.741], [3.066, 1.426, 9.859], [7.399, 4.626, 5.484], [4.439, 8.884, 5.547], [8.222, 4.952, 7.932], [5.248, 6.187, 5.45], [5.524, 1.094, 9.676], [1.017, 6.368, 7.926], [5.783, 4.693, 5.868], [9.318, 7.638, 8.554], [9.416, 5.348, 13.753], [9.04, 4.046, 12.892], [2.56, 9.885, 11.285], [2.067, 0.908, 10.985], [10.361, 9.683, 13.266], [8.778, 4.847, 6.385], [6.389, 9.751, 11.29], [7.301, 9.563, 6.924], [8.658, 9.953, 6.145], [10.319, 3.07, 12.624], [2.681, 7.374, 12.032], [10.303, 7.266, 7.31], [7.352, 1.755, 11.338], [10.142, 0.188, 8.241], [4.367, 7.405, 7.615], [7.936, 2.98, 10.466], [7.586, 9.566, 8.527], [0.325, 8.695, 6.656], [10.347, 1.604, 9.008], [0.586, 2.57, 6.381], [8.523, 4.204, 11.362], [6.732, 8.081, 6.522], [9.363, 9.386, 10.683], [4.326, 8.05, 10.12], [8.568, 9.232, 20.498], [5.069, 6.509, 20.698], [1.569, 7.983, 22.084], [4.984, 4.133, 16.74], [3.31, 1.588, 22.507], [10.315, 0.147, 20.977], [5.062, 3.98, 20.501], [10.315, 5.396, 20.984], [8.581, 10.139, 15.967], [5.071, 7.983, 22.088], [3.036, 5.855, 15.58], [0.123, 1.298, 14.524], [6.816, 0.145, 20.985], [6.842, 2.565, 18.307], [6.814, 1.585, 22.512], [6.79, -0.007, 18.742], [10.319, 9.278, 22.451], [1.566, 6.509, 20.696], [1.179, 8.128, 15.646], [7.313, 0.943, 16.947], [1.565, 1.259, 20.692], [5.993, 9.897, 16.274], [8.563, 2.732, 22.088], [0.218, 2.535, 16.229], [3.784, 1.767, 18.666], [10.145, 5.306, 18.887], [6.561, 3.807, 15.088], [-0.046, 2.83, 18.325], [1.563, 2.731, 22.085], [6.822, 9.279, 22.461], [7.85, 3.355, 13.729], [4.774, 4.248, 14.099], [3.318, 6.839, 22.507], [4.59, 7.225, 17.823], [3.306, 4.801, 18.849], [4.952, 3.333, 18.618], [2.772, 0.932, 17.201], [3.309, 3.917, 15.417], [10.315, 1.584, 22.508], [3.316, 5.396, 20.982], [8.568, 6.51, 20.697], [5.55, 9.044, 18.166], [1.327, 4.339, 18.429], [8.565, 1.262, 20.695], [0.184, 6.221, 15.028], [6.238, 1.866, 15.484], [3.321, 9.281, 22.459], [10.32, 6.837, 22.512], [2.162, 3.017, 17.03], [10.39, 9.684, 15.268], [5.074, 9.23, 20.502], [5.066, 1.258, 20.698], [6.748, 5.085, 18.894], [8.57, 7.983, 22.085], [6.816, 5.394, 20.986], [0.32, 4.734, 16.386], [6.127, 6.368, 15.204], [3.316, 0.145, 20.982], [6.806, 4.027, 22.462], [1.572, 9.23, 20.498], [0.856, 0.51, 16.765], [5.063, 2.733, 22.087], [7.062, 7.807, 17.436], [3.514, 1.441, 15.484], [6.124, 6.065, 17.244], [8.557, 3.982, 20.504], [6.82, 6.835, 22.513], [1.563, 3.98, 20.502], [8.522, 3.861, 18.252], [10.308, 4.027, 22.458], [3.312, 4.03, 22.459], [8.76, 2.393, 16.615], [4.198, 8.572, 14.672], [1.466, 5.824, 13.482], [3.128, 7.898, 16.363], [7.351, 8.274, 15.314], [9.34, 7.734, 15.207], [4.883, 0.27, 14.473], [1.605, 3.239, 14.505], [4.425, 6.568, 13.775], [7.69, 4.742, 16.56], [3.621, 9.672, 17.613]]}, "notes_on_the_results": {"known_limit": "Where our DFT code holds a lanthanide's 4f shell in the core, it uses pslibrary's PAW files with an added f projector. That projector was set by agreement with VASP, so a repeat in VASP isn't wholly independent. "}, "run_times": ["melt and quench of 2 cells with the learned potential PET-MAD, 64 runs (154 atoms): 1,906 to 5,126 s each on 4 vCPUs (AMD EPYC, Intel Xeon).", "r²SCAN relaxation in our DFT code, 128 runs (154 atoms): 114 to 823 s each on 16 vCPUs (AMD EPYC, Intel Xeon).", "HSE06 single point in our DFT code, 4 runs (154 atoms): 477 to 564 s each on 16 vCPUs (AMD EPYC)."]}